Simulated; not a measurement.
{"material": "amorphous Si₄₄Ta₃₂Zr₂₄ oxide", "nominal_atomic_percent": {"O": 68.35, "Si": 13.92, "Ta": 10.13, "Zr": 7.59}, "how_its_cells_were_made": "The learned potential PET-MAD-S 1.6 cooled 6 melts of about 99 atoms (starting temperature 4100 to 4500 K) at 91 to 99 K/ps, with its pressure corrected to DFT's, to 45% of their starting temperature, and then to 300 K in a few ps. VASP, in r²SCAN+rVV10 without spin, then relaxed each glass's atoms and volume at 0 K. Springs kept the hot anions from pairing. So fast a quench leaves more disorder than a real glass has, and the composition may really crystallise or unmix.", "cell": "Number 3 of 6. One cell's values scatter about the glass's.", "atoms_in_the_cell": {"O": 69, "Si": 14, "Ta": 10, "Zr": 8}, "structure": {"method": "A learned potential's quench, last relaxed in r²SCAN+rVV10 by our DFT code.", "cubic_cell_side_angstrom": 11.218, "positions_angstrom": {"O": [[6.21, 3.19, 6.95], [8.54, 7.89, 9.84], [6.37, 7.0, 7.33], [7.17, 7.53, 3.71], [10.23, 9.92, 9.25], [6.64, 10.02, 9.53], [6.02, 5.22, 4.44], [5.41, 5.96, 0.64], [8.15, 10.5, 7.46], [2.43, 6.43, 10.04], [4.37, 1.54, 6.29], [2.65, 8.05, 8.05], [5.19, 2.22, 9.27], [2.91, 5.8, 1.3], [5.91, 7.57, 9.61], [4.19, 5.84, 8.21], [4.2, 10.51, 7.86], [0.32, 4.54, 3.7], [5.73, 0.91, 0.35], [3.44, 1.22, 10.68], [4.62, 4.23, 2.5], [5.58, 2.69, 4.34], [9.62, 10.55, 5.43], [8.58, 1.57, 0.62], [0.56, 9.4, 7.0], [10.02, 5.48, 8.17], [9.07, 3.54, 4.71], [0.3, 1.58, 3.76], [6.84, 0.89, 5.64], [2.08, 0.67, 6.69], [2.22, 3.06, 5.8], [8.05, 5.91, 5.91], [9.45, 8.3, 7.34], [0.04, 7.57, 9.35], [1.6, 5.7, 7.58], [3.12, 7.9, 3.3], [4.06, 3.59, 0.13], [10.81, 0.9, 7.5], [6.97, 8.86, 5.97], [9.55, 8.45, 2.97], [1.79, 7.22, 5.54], [2.37, 2.64, 8.41], [8.78, 10.48, 11.18], [7.34, 8.45, 1.34], [7.18, 3.68, 2.48], [9.85, 3.38, 1.8], [1.0, 7.16, 2.06], [8.88, 3.8, 10.09], [11.16, 3.62, 6.26], [1.86, 1.0, 1.66], [6.59, 5.14, 9.22], [2.0, 10.96, 9.15], [7.75, 1.31, 9.24], [4.56, 7.32, 5.39], [10.76, 6.04, 5.77], [6.53, 3.17, 11.07], [11.15, 3.22, 8.92], [8.67, 3.4, 7.49], [8.22, 5.52, 0.7], [3.07, 9.45, 5.6], [11.01, 5.17, 10.7], [1.5, 9.77, 0.54], [2.6, 5.47, 3.85], [2.83, 1.04, 4.1], [1.19, 10.27, 3.41], [10.32, 10.99, 1.92], [11.09, 0.84, 10.92], [10.57, 8.27, 0.34], [7.55, 10.07, 3.54]], "Si": [[2.41, 6.56, 2.68], [9.76, 0.43, 0.58], [4.29, 4.89, 1.07], [7.95, 8.64, 2.82], [10.05, 8.51, 10.03], [2.9, 1.6, 5.58], [1.52, 0.62, 3.2], [5.83, 2.15, 5.83], [5.9, 3.98, 3.43], [2.73, 6.45, 8.47], [3.13, 7.95, 4.95], [4.95, 2.26, 10.94], [5.68, 6.29, 8.62], [10.23, 4.45, 9.45]], "Ta": [[0.76, 2.41, 7.47], [2.54, 9.82, 7.39], [10.45, 3.14, 3.52], [8.14, 3.64, 0.81], [6.44, 6.85, 5.28], [10.11, 10.37, 7.38], [7.76, 10.49, 5.39], [9.34, 4.65, 6.34], [1.68, 0.23, 11.1], [7.22, 0.21, 10.57]], "Zr": [[1.42, 5.09, 5.4], [7.41, 8.67, 8.19], [0.86, 6.7, 11.17], [0.01, 9.2, 2.2], [0.02, 7.32, 7.24], [3.61, 1.13, 8.59], [7.03, 6.97, 0.07], [7.11, 3.21, 8.79]]}}, "density": {"method": "The volume that VASP's r²SCAN+rVV10 gave after the learned potential's quench.", "known_error": "It was 4% from the measured density (root mean square) in 45 oxide glasses and dense films.", "g_per_cm3": 4.75}, "thermal_conductivity": {"method": "Calculated by the harmonic theory of Allen and Feldman, in r²SCAN+rVV10 without spin, by our plane-wave PAW DFT code. That relaxed the cell's atoms again at its volume, to 0.003 eV/Å, and found its force constants by perturbation theory, at 500 eV and Γ. They were interpolated to 4×4×4 wavevectors, with the long-ranged forces of the Born charges. A mode's diffusivity sums its couplings to the others by the heat flux, and we gave that sum's delta function a Gaussian's standard deviation of 1.3 meV, which is four spacings of the lower half of the modes. The modes have Bose–Einstein statistics, and the structure is frozen at every temperature. Anharmonicity, the long free paths of sound waves, any electrons' heat and a film's interfaces are left out.", "known_error": "It usually reads low, and it failed its check on films. For about 55 bulk oxide glasses at room temperature, it gave a median 0.8 of the measured value, and 0.65 to 1.1 for eight in ten. About a quarter of those were measured as diffusivities, which we multiplied by our own heat capacities. For 19 oxide and nitride films the median was 0.8 too, but that range was 0.5 to 1.6, and it predicted the changes between one laboratory's films no better than assuming none. In–Zn and In–Ga–Zn oxides read 0.45 to 0.75, and no oxide of Hf or Zr could be checked. Other temperatures are nearly unchecked, and the cold values can be much lower still, as Si₃N₄'s was at 100 K.", "at_300_k_w_per_m_k": 0.636, "along_x_y_and_z_at_300_k_w_per_m_k": [0.61, 0.62, 0.677], "by_temperature_w_per_m_k": {"100 K": 0.324, "150 K": 0.443, "200 K": 0.527, "250 K": 0.589, "300 K": 0.636, "400 K": 0.7, "500 K": 0.74, "600 K": 0.766}}, "dielectric_response": {"method": "Perturbation theory in r²SCAN+rVV10 by our DFT code, on a shifted 2×2×2 mesh, with the ions' part from the harmonic modes at Γ. One soft mode can dominate that part in a cell.", "known_error": "These weren't themselves checked against measurements. In 356 oxide cells both constants were a median 2% above those of a method in VASP, whose static constant erred by about 25% against measured oxides. That one was 1.6 to 1.8 times too high for five of nine films with much La or Zr, and only 0.4 to 0.6 of the four highest measured constants, those of Nb₂O₅, SrTa₂O₆, LaLuO₃ and a bismuth borate.", "electronic_dielectric_constant": 3.27, "static_dielectric_constant": 9.52, "mean_born_charges_e": {"O": -2.08, "Si": 3.71, "Ta": 5.36, "Zr": 4.74}}, "run_times": ["r²SCAN+rVV10 relaxation, perturbation theory with a field and Allen–Feldman sums in our DFT code (101 atoms): 501 s on 16 vCPUs (AMD EPYC)."]}